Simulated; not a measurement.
{"formula": "Y5Rh4Ge10", "space_group": "P4/mbm", "property": "orbital make-up of the electronic states", "method": {"name": "r²SCAN, with Löwdin's projections of the states", "program": "our DFT code", "known_error": "In our tests on 61 crystals, our DFT code and VASP agreed within 0.05 eV on a centre and 1 point on a share nine times in ten, but another choice of orbitals often changes a share by 10 to 60% of itself, and typically moves a centre by 0.1 eV, or by 0.3 for an early metal's d and 0.7 for a metal's p."}, "notes": ["Our DFT code projects the states on free atoms' orbitals, made orthogonal by Löwdin's method, and our own script averages over energy, so counts and shares are approximate.", "A shell's centre is the mean energy of the middle 80% of its filled states, over all its element's atoms, and its marks are the means around their 10% and 90% points. Its count includes its share of the bonds, so a formally empty shell has one too.", "Energies are from the Fermi level, and states are counted down to −12 eV, or −17 for Y 4d, Ge 4s and Ge 4p. A shell may have gaps between its marks, so its centre is a mean and needn't be a level. Weight in a distant band can pull a mark far out, and the centre too.", "Densities of states are of both spins, and are converged to about 5%, except beside narrow peaks and in dips. Those at the Fermi level are averaged over about 0.1 eV, so beside a steep edge they take in its tail.", "The rest of the states lies in shells that aren't named, such as most elements' outer s, or in no orbital, as between the atoms. Most metals' empty p shells aren't projected on, so their neighbours' counts and shares take in part of that weight.", "The d shell of Y is wide enough to take in part of the neighbours' states, so its weight in the filled states and at the Fermi level can be too high."], "structure": {"cell": {"a": 12.986, "c": 4.293}, "sites": [["Y", "2a", 0, 0, 0], ["Y", "4h", 0.1127, 0.6127, 0.5], ["Y", "4h", 0.3252, 0.8252, 0.5], ["Rh", "8i", 0.0214, 0.2446, 0], ["Ge", "4g", 0.4329, 0.9329, 0], ["Ge", "8i", 0.1615, 0.7992, 0], ["Ge", "8j", 0.0031, 0.1586, 0.5]], "relaxed_in": "r²SCAN", "starting_structure": "a calculated one from the Materials Project"}, "values": {"filled_shells": {"Y 4d": {"electrons_per_atom": 2.1, "centre_eV": -2.74, "lower_mark_eV": -8.5, "upper_mark_eV": -0.5}, "Rh 4d": {"electrons_per_atom": 8.4, "centre_eV": -3.03, "lower_mark_eV": -4.9, "upper_mark_eV": -1.2}, "Ge 4s": {"electrons_per_atom": 1.4, "centre_eV": -8.81, "lower_mark_eV": -10.8, "upper_mark_eV": -4.2}, "Ge 4p": {"electrons_per_atom": 2.8, "centre_eV": -3.14, "lower_mark_eV": -6.7, "upper_mark_eV": -0.8}}, "states_at_the_fermi_level_per_eV_per_atom": 0.35, "mean_states_per_eV_per_atom_in_ranges_from_the_fermi_level": {"−1.5 to 0 eV": 0.55, "−0.3 to 0 eV": 0.38, "0 to 0.3 eV": 0.36, "0 to 1.5 eV": 0.29}, "shares_at_the_fermi_level_percent": {"Ge 4p": 36, "Y 4d": 31, "Rh 4d": 23, "Ge 4s": 5, "the rest": 5}, "states_at_the_fermi_level_per_eV_per_atom_of_its_element": {"Y 4d": 0.42, "Rh 4d": 0.38, "Ge 4s": 0.031, "Ge 4p": 0.24}}, "ground_state": {"method": "r²SCAN", "program": "our DFT code", "energy_above_hull_meV_per_atom": 1, "magnetic_order": "none"}, "notes_on_the_results": {"notes": ["Within 1.5 eV of the Fermi level the density of states, per eV and atom and averaged over about 0.1 eV, is highest (0.80) at the lower end of that range. Within 1.5 eV of the Fermi level it is lowest (0.23) at +1.25 eV."]}, "run_times": {"this_property": ["Our DFT code, r²SCAN single point with density of states (38 atoms, 72 k-points, 375-point k-mesh for the density of states): 4.0 min on 16 vCPUs (AMD EPYC)."]}}